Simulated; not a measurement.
{"formula": "TiV5C6", "space_group": "C2/m", "property": "optical response and colour of a metal", "method": {"name": "r²SCAN", "program": "dft", "known_error": "In our tests on 21 metals, its reflectance near 633 nm missed the measured one by 4 percentage points in the median, but by 19 to 28 in copper, TiN and AuAl₂, and in an earlier test by 38 in VN."}, "notes": ["The spectrum is that of independent particles, without local fields or spin–orbit coupling. The free electrons' damping isn't calculated, but taken as 0.1 eV. The transitions between bands are smeared by 0.1 eV, and their lifetimes, which would smooth peaks and dips, are left out.", "A reflectance is a flat surface's at normal incidence, and the colour is that of its mirror reflection in daylight. They and ε are means over polarisations. The film is free-standing and has that mean ε, and the sunlight is AM1.5G. The sphere is far smaller than the wavelength, and a value for a range is a mean over photon energy. The dip is the lowest clear local minimum from 390 to 750 nm, and its place is only rough.", "The lowest plasmon is taken as the first energy at which ε₁ rises through zero with an ε₂ under 2, or under 5 if that zero is sharp. The strongest peak of energy loss can lie far higher. Over 8 eV ε₁ often grazes zero, so the plasmon can be many eV wide, and another zero could have counted. Its energy hasn't been tested against measurement."], "values": {"unscreened_plasma_energy_of_free_electrons_eV": 4.75, "least_unscreened_plasma_energy_over_polarisations_eV": 4.31, "polarisation_of_plasmon_and_onset": "in the direction in which the crystal conducts best", "lowest_plasmon_eV": 12.68, "interband_onset_eV": null, "reflectance_percent": {"450 nm": 51, "550 nm": 54, "633 nm": 47, "650 nm": 46}, "permittivity_at_633_nm": {"ε1": 13, "ε2": 18}, "dip_in_reflectance": {"wavelength_nm": 680, "reflectance_percent": 45}, "interband_ε2": {"0.5 eV": 38, "0.75 eV": 16, "1 eV": 12, "1.25 eV": 14, "1.5 eV": 18, "2 eV": 19, "3 eV": 15, "5 eV": 14}, "colour_CIELAB": {"L*": 78, "a*": -6, "b*": 1, "C*": 6}, "sunlight_absorbed_by_an_opaque_piece_percent": 45, "daylight_through_a_10_nm_film_percent": 18, "width_of_hyperbolic_range_eV": 0.0, "absorption_of_a_small_sphere_in_water_um2_per_um3": {"400 to 700 nm": 12, "700 to 1350 nm": 7.2}, "mean_interband_ε2_from_800_to_2500_nm": 17}, "structure": {"cell": {"a": 5.111, "b": 8.851, "c": 5.111, "beta": 109.48}, "sites": [["Ti", "2a", 0, 0, 0], ["V", "2d", 0, 0.5, 0.5], ["V", "4g", 0, 0.3337, 0], ["V", "4h", 0, 0.166, 0.5], ["C", "4i", 0.2534, 0, 0.7491], ["C", "8j", 0.2469, 0.3316, 0.7459]], "relaxed_in": "r²SCAN", "starting_structure": "a calculated one from the Alexandria database"}, "ground_state": {"method": "r²SCAN", "program": "dft", "energy_above_hull_meV_per_atom": 60, "magnetic_order": "none"}, "notes_on_the_results": {"notes": ["The free electrons' plasma energy is 4.75 eV (5.0 at 46° from c, 4.9 along b and 4.3 at 27° from a). The plasmon is given for light polarised in the direction in which the crystal conducts best. That polarisation's ε₁ first rises through zero at 1.22 eV, but with an ε₂ of 15 that is too damped to count as a plasmon. The lowest zero that is sharp, or has little loss, is the plasmon at 12.68 eV.", "Up to 8 eV, the mean ε₂ of the transitions between bands has a local peak of 25 at 2.3 eV. For light polarised in the direction in which the crystal conducts best, the ε₂ of the transitions between bands is already over 1 at 0.3 eV, the lowest energy that is looked at, so no onset is given. A clear window, in which it stays under 1 just above the plasmon, is looked for only where the plasmon lies under 5 eV.", "Between 0.5 and 5 eV, a small sphere of it in water absorbs with its most prominent peak at 1.15 eV, where its cross-section for each volume is 8.2 μm² per μm³ and ε is −2.7 + 14i for the polarisation that absorbs most. By 5 eV that cross-section has risen further, to 35. The sphere's plasmon needs ε₁ near −3.5 and a small ε₂.", "From 2.48 eV to 2.82 eV, ε₁ is negative for one polarisation and positive for another. But to count as hyperbolic it has to be larger in size than ε₂ in both, and no such range is 0.05 eV wide. Within that stretch it comes nearest at 2.53 eV, where ε is −0.89 + 22i at 40° from c and 0.96 + 23i along b."]}, "run_times": {"this_property": ["r²SCAN single point with independent-particle optics (12 atoms, 576 k-points, 69 empty bands): 43 min on 16 vCPUs (AMD EPYC)."]}}